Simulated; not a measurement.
{"formula": "Ba(SCN)Cl", "space_group": "P2_1/m", "property": "electric field gradients and quadrupole couplings", "method": {"name": "r²SCAN", "program": "dft", "known_error": "In our tests on 74 crystals, 83 quadrupole couplings of various elements lay typically 10% from the measured ones, and within 25% four times in five, though small ones can be far off."}, "notes": ["The gradients are for atoms at rest. Vzz is the tensor's principal value of largest size. A coupling is the size of eQVzz/h, for the isotope's tabulated quadrupole moment Q (Stone, IAEA, INDC(NDS)-0833, 2021).", "The remaining notes are on the crystal's structure and ground state.", "The gap in r²SCAN is typically 20 to 30% too narrow, by our tests."], "values": {"sites": {"Ba": {"Vzz_1e21_V_per_m2": -5.51, "asymmetry": 0.69, "isotope": "137Ba", "quadrupole_coupling_size_MHz": 31.4, "highest_NQR_line_MHz": 16.9}, "C": {"Vzz_1e21_V_per_m2": -3.55, "asymmetry": 0.19}, "N": {"Vzz_1e21_V_per_m2": -4.26, "asymmetry": 0.05, "isotope": "14N", "quadrupole_coupling_size_MHz": 2.11, "highest_NQR_line_MHz": 1.61}, "S": {"Vzz_1e21_V_per_m2": 21.5, "asymmetry": 0.0, "isotope": "33S", "quadrupole_coupling_size_MHz": 36.1, "highest_NQR_line_MHz": 18.0}, "Cl": {"Vzz_1e21_V_per_m2": 0.99, "asymmetry": 0.43, "Vzz_axis": "along a", "isotope": "35Cl", "quadrupole_coupling_size_MHz": 1.96, "highest_NQR_line_MHz": 1.01}}}, "structure": {"cell": {"a": 5.885, "b": 4.647, "c": 8.723, "beta": 99.24}, "sites": [["Ba", "2e", 0.2101, 0.25, 0.3007], ["C", "2e", 0.3965, 0.25, 0.8461], ["N", "2e", 0.5806, 0.25, 0.8102], ["S", "2e", 0.1413, 0.25, 0.8959], ["Cl", "2e", 0.7472, 0.25, 0.4494]], "relaxed_in": "r²SCAN", "starting_structure": "a measured one from the Crystallography Open Database"}, "ground_state": {"method": "r²SCAN", "program": "dft", "energy_above_hull_meV_per_atom": 80, "magnetic_order": "none"}, "notes_on_the_results": {"notes": ["By Löwdin's projections, Cl's p orbital along the axis of Vzz holds 1.83 electrons, and the two across it 1.85 each on average. These counts move charge from anions to cations, so they compare only between sites with like neighbours, and to about 0.03 electron. In our tests an imbalance of under 0.2 electron followed the gradient poorly."]}, "run_times": {"this_property": ["r²SCAN single point with electric field gradients (10 atoms, 160 k-points): 15 s on 4 vCPUs (AMD EPYC).", "r²SCAN single point (10 atoms, 160 k-points): 17 s on 4 vCPUs (AMD EPYC).", "Together these used 2.1 vCPU-minutes."]}}